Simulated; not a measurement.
{"molecule": "Ru(CO)3(tBu-dad)", "what": "The cross section and rate for the ionisation of tricarbonyl(1,4-di-tert-butyl-1,4-diazabutadiene)ruthenium by electrons, with its polarisability, in the gas", "formula": "C13H20N2O3Ru", "ligands": {"CO": "carbonyl", "tBu-dad": "1,4-di-tert-butyl-1,4-diazabutadiene"}, "about": "Each species is calculated as one molecule in vacuum, in its lowest form found. Molecules are chosen to fill series, and some have never been made.", "series": ["The ions of Ru(CO)3L (L neutral), in the gas", "The ions of Ru(CO)ₙ(tBu-dad), in the gas"], "method": {"structure": "The lowest form found of the neutral, a singlet, from starts that the learned potential OrbMol-v2 proposed. It was relaxed in ωB97X-D3(BJ), in PySCF.", "cross_section": "The binary-encounter-Bethe (BEB) model of Kim and Rudd (Phys. Rev. A 50, 3954), a formula with no fitted constant, on the binding and kinetic energies of Hartree–Fock orbitals from PySCF 2.15.1. Those are in def2-TZVP. The level with the largest share (83%) of the orbital that ωB97X-D3(BJ)'s ion lacks is moved to ωB97M-V's vertical ionisation energy, as is any that lies above that, and the others keep Hartree–Fock's energies, which are often too deep. The rates depend strongly on those levels, so they're rougher than the peak. It's the total over all the ions that a collision gives, but leaves out excitation followed by autoionisation. Orbitals of like energies are listed together. Atoms beyond Ne have that basis uncontracted, and SBKJC core potentials, after Huo and Kim (Chem. Phys. Lett. 319, 576). Ionisation from those cores is left out.", "on_G₀W₀'s_levels": "The same sum, on ωB97X-D3(BJ)'s orbitals in that basis, with their binding energies from PySCF's G₀W₀ (density-fitted, by analytic continuation), and with no level moved. Each estimates a band of the photoelectron spectrum, without spin–orbit coupling, though beyond about 20 eV a real band often breaks up into satellites. Levels that DFT puts deeper than 40 eV only keep DFT's energies, and are marked so. A level's make-up is Löwdin's, in the free atoms' orbitals. Each spin has levels of its own, which only roughly stand for the ion's multiplets.", "dipole_and_polarisability": "ωB97M-V without its VV10 term, in PySCF, with all electrons in x2c-TZVPPall and diffuse functions. The polarisability is the electronic part alone, from the dipole in small static fields."}, "checks_against_measurements": ["On 1 measured peak cross section of a transition metal's compound, BEB on Hartree–Fock's levels is off by 0.30 Å² (2.0%), but that is too few to judge. BEB on G₀W₀'s levels is off by 9.7%.", "The rates, and the cross sections away from the peak, aren't checked.", "On 23 measured first photoelectron bands of transition metals' compounds (mostly closed shells), G₀W₀ is off by a mean of 0.25 eV (2.6%) and at most 0.7 eV, which passes the limit of 5% that was set beforehand. Their deeper levels aren't checked.", "On 16 measured polarisabilities (of hydrides, halides, three metallocenes and OsO4), ωB97M-V is off by a mean of 0.31 Å³ (3.6%), which passes the limit of 6% that was set beforehand, as do its trends. It had no case like this one, so this counts as unchecked."], "doubts": ["Some of these results are doubtful; see the notes after them."], "vertical_ionisation_energy_eV": {"ωB97M-V": 6.19, "PBE0-D3(BJ)": 6.33, "r²SCAN-D4": 6.44, "B2GP-PLYP-D3(BJ)": 6.12}, "Hartree–Fock_orbitals_[binding_eV,kinetic_eV,electrons]": [[6.9, 40.8, 1, "moved to the ionisation energy"], [7.9, 51.2, 1], [8.7, 42.9, 1], [10.1, 59.5, 1], [10.5, 55.9, 2], [11.0, 54.5, 1], [11.1, 63.0, 1], [11.6, 60.4, 1], [11.8, 44.9, 1], [12.3, 44.3, 4], [12.6, 39.9, 1], [12.9, 37.5, 2], [12.9, 40.5, 1], [13.1, 33.4, 1], [13.3, 39.5, 2], [13.5, 34.2, 2], [14.1, 29.0, 2], [14.2, 32.4, 7], [14.5, 29.5, 2], [15.0, 28.2, 3], [15.0, 32.0, 2], [15.4, 29.5, 1], [15.9, 29.0, 2], [16.2, 32.8, 2], [16.6, 32.3, 4], [16.7, 45.8, 1], [16.9, 32.4, 1], [17.1, 51.7, 5], [17.2, 38.1, 1], [17.3, 46.0, 3], [17.7, 49.2, 4], [18.1, 42.7, 4], [18.1, 50.4, 1], [18.6, 46.3, 2], [18.7, 31.8, 1], [18.8, 38.5, 2], [19.3, 39.4, 1], [20.8, 37.0, 2], [21.5, 41.1, 2], [21.8, 69.0, 4], [22.3, 63.0, 2], [24.5, 42.7, 1], [25.2, 40.1, 1], [25.5, 34.6, 7], [25.8, 38.3, 1], [28.5, 42.0, 2], [29.6, 37.6, 2], [32.3, 45.6, 1], [33.2, 47.5, 2], [34.1, 48.2, 1], [40.8, 77.2, 6], [59.9, 59.7, 3], [61.3, 59.7, 3], [88.1, 37.3, 2], [306.6, 436.0, 26], [423.3, 601.9, 4], [561.9, 794.4, 6]], "BEB_cross_section_Å²": {"8 eV": 0.327, "10 eV": 0.915, "12 eV": 1.78, "15 eV": 4.41, "20 eV": 11.9, "30 eV": 24.9, "50 eV": 36.7, "70 eV": 40.0, "100 eV": 39.8, "200 eV": 32.7, "500 eV": 19.7, "1000 eV": 12.0}, "its_peak": {"eV": 82, "Å²": 40.3}, "BEB_rate_coefficient_for_Maxwellian_electrons_m³_per_s": {"kT = 2 eV": {"value": 1.3e-15, "with_the_methods'_highest_and_lowest_ionisation_energies": [1.2e-15, 1.4e-15]}, "kT = 3 eV": {"value": 7.9e-15, "with_the_methods'_highest_and_lowest_ionisation_energies": [7.5e-15, 8e-15]}, "kT = 5 eV": {"value": 4.7e-14, "with_the_methods'_highest_and_lowest_ionisation_energies": [4.6e-14, 4.7e-14]}, "kT = 10 eV": {"value": 2.5e-13, "with_the_methods'_highest_and_lowest_ionisation_energies": [2.5e-13, 2.5e-13]}}, "on_G₀W₀'s_levels": {"G₀W₀_levels_[binding_eV,kinetic_eV,electrons,make-up]": [[6.2, 43.4, 1, "39% C 2p, 30% N 2p"], [6.4, 49.4, 1, "35% Ru 4d, 29% C 2p"], [8.4, 56.9, 2, "43% Ru 4d, 26% N 2p"], [8.9, 58.1, 2, "54% Ru 4d"], [9.1, 63.7, 2, "75% Ru 4d"], [9.7, 49.0, 1, "34% N 2p, 26% C 2p"], [10.1, 46.8, 1, "41% N 2p, 33% C 2p"], [11.1, 45.3, 4, "46% C 2p, 21% N 2p"], [11.8, 37.8, 4, "68% C 2p"], [12.2, 37.4, 4, "52% C 2p, 24% H 1s"], [12.7, 32.1, 1, "53% C 2p, 27% H 1s"], [13.1, 31.6, 7, "54% C 2p, 36% H 1s"], [13.1, 36.8, 2, "48% C 2p, 30% H 1s"], [13.6, 30.5, 2, "58% C 2p, 36% H 1s"], [13.9, 31.1, 5, "53% C 2p, 28% H 1s"], [14.0, 29.3, 1, "57% C 2p, 32% H 1s"], [14.6, 45.8, 4, "44% C 2p, 30% O 2p"], [14.7, 31.2, 2, "64% C 2p, 25% H 1s"], [15.0, 46.1, 3, "37% C 2p, 32% O 2p"], [15.0, 51.4, 4, "45% O 2p, 30% C 2p"], [15.1, 48.1, 1, "37% O 2p, 36% C 2p"], [15.3, 37.8, 5, "50% C 2p, 21% O 2p"], [15.4, 42.2, 1, "43% C 2p, 22% O 2p"], [15.5, 46.6, 4, "49% O 2p, 38% C 2p"], [15.8, 50.5, 2, "46% O 2p, 34% C 2p"], [16.0, 41.2, 2, "42% C 2p"], [16.2, 36.5, 2, "50% C 2p"], [17.0, 32.4, 2, "59% C 2p, 21% H 1s"], [17.0, 40.9, 2, "33% C 2p, 22% H 1s"], [18.3, 67.8, 4, "45% O 2p, 22% C 2s"], [18.4, 44.9, 2, "32% C 2p"], [18.7, 52.5, 2, "26% C 2s, 22% O 2p"], [19.1, 42.2, 2, "29% C 2s, 24% N 2p"], [21.6, 42.2, 2, "38% C 2s, 28% C 2p"], [22.5, 35.9, 8, "45% C 2s, 31% H 1s"], [24.6, 43.1, 2, "46% C 2s"], [25.4, 38.6, 2, "59% C 2s"], [27.6, 48.3, 2, "38% N 2s, 30% C 2s"], [28.4, 48.2, 2, "38% N 2s, 35% C 2s"], [34.1, 78.3, 6, "58% O 2s"], [53.6, 60.1, 6, "97% Ru 4p", "DFT's"], [77.1, 37.5, 2, "93% Ru 4s", "DFT's"], [280.6, 435.5, 26, "99% C 1s", "DFT's"], [392.8, 601.4, 4, "100% N 1s", "DFT's"], [524.8, 793.7, 6, "100% O 1s", "DFT's"]], "BEB_cross_section_Å²": {"8 eV": 0.522, "10 eV": 1.55, "12 eV": 3.14, "15 eV": 7.32, "20 eV": 17.5, "30 eV": 32.6, "50 eV": 45.2, "70 eV": 48.2, "100 eV": 47.4, "200 eV": 38.2, "500 eV": 22.7, "1000 eV": 13.8}, "its_peak": {"eV": 77, "Å²": 48.4}, "BEB_rate_coefficient_for_Maxwellian_electrons_m³_per_s": {"kT = 2 eV": 2.2e-15, "kT = 3 eV": 1.2e-14, "kT = 5 eV": 6.8e-14, "kT = 10 eV": 3.4e-13}, "agreement": "Its first level, at 6.25 eV, is 1% above ωB97M-V's vertical ionisation energy. Its peak is 20% above that on Hartree–Fock's levels, and its rate at kT = 3 eV is 58% above theirs."}, "in_ωB97M-V": {"dipole_moment_D": 3.65, "mean_polarisability_Å³": 34.9}, "atoms_in_ωB97X-D3(BJ)_Å": "Ru 0.000 0.000 0.000; C -1.567 -0.827 -0.672; O -2.479 -1.350 -1.133; C 0.290 1.154 -1.483; O 0.451 1.796 -2.417; C 0.882 -1.515 -0.722; O 1.370 -2.431 -1.210; C 3.894 1.049 2.074; C 2.993 0.177 1.183; C 3.152 -1.281 1.638; C 3.465 0.370 -0.264; N 1.546 0.540 1.275; C 1.168 1.401 2.212; C -0.175 1.772 2.247; N -0.987 1.239 1.341; C -2.417 1.672 1.324; C -3.281 0.493 1.795; C -2.787 2.109 -0.100; C -2.701 2.864 2.253; H 3.799 2.118 1.831; H 3.689 0.908 3.146; H 4.940 0.757 1.904; H 2.814 -1.389 2.679; H 2.567 -1.972 1.020; H 4.210 -1.584 1.582; H 2.933 -0.278 -0.970; H 4.539 0.139 -0.341; H 3.311 1.414 -0.578; H 1.872 1.831 2.922; H -0.523 2.493 2.985; H -3.000 0.206 2.819; H -4.346 0.777 1.793; H -3.163 -0.388 1.154; H -3.829 2.464 -0.123; H -2.133 2.931 -0.427; H -2.696 1.294 -0.827; H -2.084 3.739 1.997; H -3.756 3.152 2.139; H -2.545 2.616 3.314", "notes_on_the_results": {"doubts": ["In the reference determinant of B2GP-PLYP-D3(BJ), Ru(CO)3(tBu-dad) is a mixture of spins (⟨S²⟩ is 0.64, against 0.00 for a pure singlet), which makes B2GP-PLYP-D3(BJ) less sure."]}, "run_times": ["ωB97X-D3(BJ) relaxations of a neutral species, with its vibrations, and its single points in four functionals and with spin–orbit coupling, and its ions at that structure, its Hartree–Fock orbitals and its dipole in small fields, in PySCF (39 atoms): 6,066 s on 32 vCPUs (AMD EPYC).", "ωB97X-D3(BJ) single points of a neutral and its cation, with the neutral's Hartree–Fock orbitals and G0W0 levels, in PySCF (39 atoms): 3,114 s on 60 vCPUs (Intel Xeon)."]}